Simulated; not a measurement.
{"formula": "V3Rh5Pd", "space_group": "P6_3/mcm", "property": "orbital make-up of the electronic states", "method": {"name": "r²SCAN, with Löwdin's projections of the states", "program": "our DFT code", "known_error": "In our tests on 61 crystals, our DFT code and VASP agreed within 0.05 eV on a centre and 1 point on a share nine times in ten, but another choice of orbitals often changes a share by 10 to 60% of itself, and typically moves a centre by 0.1 eV, or by 0.3 for an early metal's d and 0.7 for a metal's p."}, "notes": ["Our DFT code projects the states on free atoms' orbitals, made orthogonal by Löwdin's method, and our own script averages over energy, so counts and shares are approximate.", "A shell's centre is the mean energy of the middle 80% of its filled states, over all its element's atoms, and its marks are the means around their 10% and 90% points. Its count includes its share of the bonds, so a formally empty shell has one too.", "Energies are from the Fermi level, and states are counted down to −12 eV, or −17 for V 3d. A shell may have gaps between its marks, so its centre is a mean and needn't be a level. Weight in a distant band can pull a mark far out, and the centre too.", "Densities of states are of both spins, and are converged to about 5%, except beside narrow peaks and in dips. Those at the Fermi level are averaged over about 0.1 eV, so beside a steep edge they take in its tail.", "The rest of the states lies in shells that aren't named, such as most elements' outer s, or in no orbital, as between the atoms. Most metals' empty p shells aren't projected on, so their neighbours' counts and shares take in part of that weight.", "The remaining notes are on the crystal's structure and ground state.", "r²SCAN can give a metal moments that are too large, or that the real one lacks, and can choose the wrong order."], "values": {"filled_shells": {"V 3d": {"electrons_per_atom": 3.7, "centre_eV": -2.54, "lower_mark_eV": -5.1, "upper_mark_eV": -0.4}, "Rh 4d": {"electrons_per_atom": 8.3, "centre_eV": -3.3, "lower_mark_eV": -5.3, "upper_mark_eV": -1.2}, "Pd 4d": {"electrons_per_atom": 9.2, "centre_eV": -3.67, "lower_mark_eV": -5.5, "upper_mark_eV": -1.5}}, "states_at_the_fermi_level_per_eV_per_atom": 0.84, "mean_states_per_eV_per_atom_in_ranges_from_the_fermi_level": {"−1.5 to 0 eV": 0.79, "−0.3 to 0 eV": 0.79, "0 to 0.3 eV": 1.05, "0 to 1.5 eV": 1.42}, "shares_at_the_fermi_level_percent": {"V 3d": 41, "Rh 4d": 39, "Pd 4d": 5, "the rest": 14}, "states_at_the_fermi_level_per_eV_per_atom_of_its_element": {"V 3d": 1.04, "Rh 4d": 0.6, "Pd 4d": 0.41}}, "structure": {"cell": {"a": 7.33, "c": 5.327}, "sites": [["V", "6g", 0.3383, 0, 0.25], ["Rh", "4d", "1/3", "2/3", 0], ["Rh", "6g", 0.666, 0, 0.25], ["Pd", "2b", 0, 0, 0]], "relaxed_in": "r²SCAN", "starting_structure": "a calculated one from the Alexandria database"}, "ground_state": {"method": "r²SCAN", "program": "our DFT code", "energy_above_hull_meV_per_atom": 61, "magnetic_order": "ferromagnetic"}, "notes_on_the_results": {"notes": ["Within 1.5 eV of the Fermi level the density of states, per eV and atom and averaged over about 0.1 eV, is highest (1.84) at +1.30 eV. Within 1.5 eV of the Fermi level it is lowest (0.44) at −0.80 eV."]}, "run_times": {"this_property": ["Our DFT code, r²SCAN single point with density of states (18 atoms, 252 k-points, 1,573-point k-mesh for the density of states, spin-polarised): 99 s on 16 vCPUs (Intel Xeon)."]}}